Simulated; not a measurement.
{"formula": "HfNF", "space_group": "Pmmn", "property": "band gap", "method": {"name": "HSE06, without phonons or spin–orbit coupling, but for the values that name the coupling", "program": "dft", "known_error": "In our tests on 150 semiconductors to which it gave 1 to 4 eV, HSE06 missed the measured gap by 0.3 eV on average, and was up to about 1 eV too narrow in ionic ones."}, "notes": ["The change that spin–orbit coupling makes to the gap is from HSE06 made self-consistent with it.", "Coordinates of k are in the reciprocal axes of the conventional cell."], "structure": {"origin_choice": 2, "cell": {"a": 3.335, "b": 4.088, "c": 5.667}, "sites": [["Hf", "2a", 0.25, 0.25, 0.1631], ["N", "2b", 0.25, 0.75, 0.0693], ["F", "2b", 0.25, 0.75, 0.588]], "relaxed_in": "r²SCAN+rVV10", "starting_structure": "a calculated one from the Alexandria database"}, "values": {"band_gap_eV": 3.47, "gap_type": "direct", "valence_top_at": "Γ", "conduction_bottom_at": "Γ", "least_direct_gap_eV": 3.47, "band_gap_with_spin_orbit_eV": 3.48, "least_direct_gap_with_spin_orbit_eV": 3.48}, "ground_state": {"method": "r²SCAN+rVV10", "program": "dft", "energy_above_hull_meV_per_atom": 85, "band_gap_eV": 2.69, "band_gap_with_spin_orbit_eV": 2.7, "magnetic_order": "none"}, "notes_on_the_results": {"notes": ["The valence bands are as high at the zone-boundary point k = (0, 0, 0.5), to within 0.01 eV.", "The remaining notes are on the crystal's structure and ground state.", "The crystal lies 85 meV per atom above another structure of this formula, one built by analogy with a form of ZrNF, in space group P2_1/c."]}, "run_times": {"this_property": ["HSE06 single point with band energies, 2 runs (6 atoms): 7 s (60 k-points, bands at 1 k-point) and 31 s (120 k-points, bands at 3 k-points) on 16 vCPUs.", "HSE06+SOC single point with band energies (6 atoms, 60 k-points, bands at 1 k-point): 22 s on 16 vCPUs (AMD EPYC).", "Together these used 16 vCPU-minutes."]}}